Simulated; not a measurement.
{"formula": "NaTlThCl6", "space_group": "P-31c", "property": "band gap", "method": {"name": "HSE06, without phonons or spin–orbit coupling, but for the values that name the coupling", "program": "dft", "known_error": "In our tests on ten halides of Tl or Pb, HSE06 without spin–orbit coupling missed the measured gap by 0.3 eV on average, either way."}, "notes": ["The change that spin–orbit coupling makes to the gap is from HSE06 made self-consistent with it.", "In our tests on five halides of Tl or Pb, HSE06's gap with the coupling was 0.4 to 1.0 eV narrower than the measured one."], "structure": {"cell": {"a": 7.153, "c": 13.025}, "sites": [["Na", "2c", "1/3", "2/3", 0.25], ["Tl", "2b", 0, 0, 0], ["Th", "2d", "2/3", "1/3", 0.25], ["Cl", "12i", 0.0088, 0.3746, 0.6322]], "relaxed_in": "r²SCAN+rVV10", "starting_structure": "a calculated one from the Alexandria database"}, "values": {"band_gap_eV": 5.23, "gap_type": "indirect", "valence_top_at": "Γ", "conduction_bottom_at": "M", "least_direct_gap_eV": 5.43, "least_direct_gap_at": "Γ", "band_gap_with_spin_orbit_eV": 4.99, "least_direct_gap_with_spin_orbit_eV": 5.04}, "ground_state": {"method": "r²SCAN+rVV10", "program": "dft", "energy_above_hull_meV_per_atom": 58, "band_gap_eV": 4.28, "band_gap_with_spin_orbit_eV": 4.14, "magnetic_order": "none"}, "run_times": {"this_property": ["HSE06 single point with band energies (18 atoms, 12 k-points, bands at 3 k-points): 29 s on 16 vCPUs (Intel Xeon).", "HSE06 single point (18 atoms, 12 k-points): 14 s on 16 vCPUs (Intel Xeon).", "HSE06+SOC single point (18 atoms, 12 k-points): 1.9 min on 16 vCPUs (Intel Xeon).", "Together these used 43 vCPU-minutes."]}}